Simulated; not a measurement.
{"formula": "Sr2MgP2", "space_group": "Cmc2_1", "property": "Raman spectrum", "method": {"name": "harmonic modes at Γ, from force constants by displacements in r²SCAN+rVV10, and Born charges and Raman tensors by perturbation theory in r²SCAN, with Placzek's formula for a powder's areas at 532 nm and 300 K, off resonance", "program": "The DFT code, with our own scripts for the modes, their symmetries and their areas", "known_error": "In our tests on 40 insulators, half of 110 measured Raman lines were met within 1.4%, and nine in ten within 7%; the line of largest area was the one that is measured strongest in 8 of 10 crystals (whose spectra we took from memory), and no efficiency was set against a measured one."}, "notes": ["Strongest means of largest area. Widths aren't calculated, and a narrow line may stand taller.", "Only a few kinds of bond are examined in naming a mode's motion, so it may also stretch others.", "Stability away from Γ wasn't calculated.", "The remaining notes are on the crystal's structure and ground state.", "The gap in r²SCAN+rVV10 is typically 20 to 30% too narrow, by our tests."], "caution": "Some of these results are doubtful; see the notes after them.", "values": {"lines_allowed_by_symmetry": 27, "strongest_line_cm-1": 114, "strongest_line_percent_of_area": 30, "strongest_line_efficiency_1e-9_per_cm_per_sr": 330, "total_efficiency_1e-9_per_cm_per_sr": 1100, "lines": [{"frequency_cm-1": 87, "symmetry": "A2", "area_percent_of_strongest": 7, "kinetic_energy_and_motion": "Sr 96%"}, {"frequency_cm-1": 90, "symmetry": "B1", "area_percent_of_strongest": 1, "kinetic_energy_and_motion": "Sr 95%"}, {"frequency_cm-1": 95, "symmetry": "A1", "area_percent_of_strongest": 4, "kinetic_energy_and_motion": "Sr 79%, P 18%"}, {"frequency_cm-1": 98, "symmetry": "B2", "area_percent_of_strongest": "<1", "kinetic_energy_and_motion": "Sr 84%"}, {"frequency_cm-1": 98, "symmetry": "A1", "area_percent_of_strongest": 7, "kinetic_energy_and_motion": "Sr 90%"}, {"frequency_cm-1": 114, "symmetry": "A2", "area_percent_of_strongest": 9, "kinetic_energy_and_motion": "Sr 98%"}, {"frequency_cm-1": 114, "symmetry": "A1", "area_percent_of_strongest": 100, "kinetic_energy_and_motion": "Sr 93%"}, {"frequency_cm-1": 138, "symmetry": "B2", "area_percent_of_strongest": "<1", "kinetic_energy_and_motion": "Sr 90%"}, {"frequency_cm-1": 147, "symmetry": "B2", "area_percent_of_strongest": 8, "kinetic_energy_and_motion": "Sr 76%"}, {"frequency_cm-1": 165, "symmetry": "B2", "area_percent_of_strongest": 4, "kinetic_energy_and_motion": "P 56%, Sr 35%"}, {"frequency_cm-1": 171, "symmetry": "A2", "area_percent_of_strongest": 12, "kinetic_energy_and_motion": "P 59%, Mg 37%"}, {"frequency_cm-1": 179, "symmetry": "A1", "area_percent_of_strongest": 9, "kinetic_energy_and_motion": "Mg 35%, Sr 35%, P 30%"}, {"frequency_cm-1": 180, "symmetry": "B1", "area_percent_of_strongest": 7, "kinetic_energy_and_motion": "P 46%, Sr 27%, Mg 26%"}, {"frequency_cm-1": 181, "symmetry": "A1", "area_percent_of_strongest": 27, "kinetic_energy_and_motion": "Mg 44%, P 43%"}, {"frequency_cm-1": 205, "symmetry": "A2", "area_percent_of_strongest": 4, "kinetic_energy_and_motion": "P 99%"}, {"frequency_cm-1": 208, "symmetry": "A1", "area_percent_of_strongest": 39, "kinetic_energy_and_motion": "P 85%"}, {"frequency_cm-1": 211, "symmetry": "B2", "area_percent_of_strongest": 6, "kinetic_energy_and_motion": "P 40%, Mg 30%, Sr 30%"}, {"frequency_cm-1": 212, "symmetry": "B1", "area_percent_of_strongest": 13, "kinetic_energy_and_motion": "P 88%"}, {"frequency_cm-1": 237, "symmetry": "A1", "area_percent_of_strongest": 17, "kinetic_energy_and_motion": "P 72%, Mg 23%; stretches Mg–P"}, {"frequency_cm-1": 247, "symmetry": "A1", "area_percent_of_strongest": 7, "kinetic_energy_and_motion": "P 83%, Mg 15%"}, {"frequency_cm-1": 247, "symmetry": "B2", "area_percent_of_strongest": 4, "kinetic_energy_and_motion": "P 90%"}, {"frequency_cm-1": 258, "symmetry": "B2", "area_percent_of_strongest": 4, "kinetic_energy_and_motion": "P 48%, Mg 40%; stretches Mg–P"}, {"frequency_cm-1": 269, "symmetry": "B2", "area_percent_of_strongest": 12, "kinetic_energy_and_motion": "P 99%; stretches Mg–P"}, {"frequency_cm-1": 292, "symmetry": "B2", "area_percent_of_strongest": 5, "kinetic_energy_and_motion": "Mg 78%, P 21%; stretches Mg–P"}, {"frequency_cm-1": 314, "symmetry": "A1", "area_percent_of_strongest": 27, "kinetic_energy_and_motion": "Mg 59%, P 36%; stretches Mg–P"}, {"frequency_cm-1": 329, "symmetry": "B1", "area_percent_of_strongest": 3, "kinetic_energy_and_motion": "Mg 61%, P 38%; stretches Mg–P"}, {"frequency_cm-1": 330, "symmetry": "A2", "area_percent_of_strongest": "<1", "kinetic_energy_and_motion": "Mg 62%, P 38%; stretches Mg–P"}], "optical_modes_by_where_symmetry_allows_them": {"Raman": "5A2", "Raman and infrared": "9A1 + 4B1 + 9B2"}, "mean_electronic_permittivity": 6.87}, "structure": {"cell": {"a": 4.321, "b": 16.373, "c": 7.532}, "sites": [["Sr", "4a", 0, 0.0386, 0], ["Sr", "4a", 0, 0.2038, 0.3342], ["Mg", "4a", 0, 0.4052, 0.1474], ["P", "4a", 0, 0.1706, 0.7289], ["P", "4a", 0, 0.4415, 0.7992]], "relaxed_in": "r²SCAN+rVV10", "starting_structure": "a calculated one, made by putting other elements into a structure from the Materials Project or the Crystallography Open Database and relaxing it with the learned potential PET-OMat"}, "ground_state": {"method": "r²SCAN+rVV10", "program": "dft", "energy_above_hull_meV_per_atom": 0, "magnetic_order": "none"}, "notes_on_the_results": {"notes": ["In the vibration at 114 cm⁻¹, with the largest move of an atom taken as 0.1 Å, the first-order changes of length include +0.01 to +0.04 Å for Mg–P (2.57 to 2.76 Å long, and changing most at 2.69) and −0.07 to +0.04 Å for Sr–P (2.97 to 3.22 Å long, and changing most at 3.02).", "For the three strongest lines, the sites with at least 15% of the kinetic energy are: Sr2 (50%) and Sr1 (43%) in the A1 line at 114 cm⁻¹; P2 (51%) and P1 (33%) in the A1 line at 208 cm⁻¹; Mg (44%) and P1 (33%) in the A1 line at 181 cm⁻¹. An element's sites are numbered in the structure's order.", "With a least direct gap of only 1.83 eV in r²SCAN+rVV10, the Raman strengths are rough, and in our test a gap of 1.2 eV gave ZnO the wrong strongest line. They grow fast as a gap narrows, so any error in the gap shows in them, and a laser of 2.33 eV that is near the real gap, or above it, gives other strengths, by resonance.", "Polar modes are given at their transverse frequencies, with only the Raman area that is scattered within about 15 cm⁻¹ of those. Their longitudinal and oblique waves scatter at other frequencies, up to 375 cm⁻¹, and are left out of the lines, the total and the shares."]}, "run_times": {"this_property": ["r²SCAN+rVV10 finite-difference Γ-point phonons with their ground state (10 atoms, 60 k-points): 72 s on 16 vCPUs (Intel Xeon).", "r²SCAN DFPT permittivity and Born charges with their ground state (10 atoms, 60 k-points, 300-point k-mesh for the density and further k-points of its own for the field's response): 60 s on 16 vCPUs (AMD EPYC).", "r²SCAN DFPT Raman tensors and χ⁽²⁾ with their ground state (10 atoms, 108 k-points, 600-point k-mesh for the density and further k-points of its own for the field's response): 2.2 min on 16 vCPUs (AMD EPYC).", "Together these used 70 vCPU-minutes."]}}